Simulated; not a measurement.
{"formula": "CrCoAs2", "space_group": "Pmn2_1", "property": "Bader charges", "method": {"name": "r²SCAN, with Bader's analysis of the density", "program": "our DFT code", "known_error": "In our tests on over 100 crystals, our DFT code's and VASP's mean charges of an element differed by 0.01 e in the median, and by about 0.3 e at most, in perchlorates, where our DFT code's match a calculation with all the electrons."}, "notes": ["A Bader charge is not an oxidation state: in a salt it's usually smaller, and in an alloy it also counts how the atoms share the space.", "Our own script averages the atoms' charges, and gives any maximum of the density on a bond between two like atoms of a non-metal or metalloid to those atoms.", "Electrons between the atoms, as in an electride, count as an atom's unless the density has a maximum there.", "The remaining notes are on the crystal's structure and ground state.", "r²SCAN puts the magnetic metals Cr, Fe and Co too low in energy beside many of their compounds, so one that has been made can seem unstable, most of all where that element is among its competing phases.", "r²SCAN can give a metal moments that are too large, or that the real one lacks, and can choose the wrong order."], "values": {"mean_charges_e": {"Cr": 0.96, "Co": 0.25, "As": -0.61}, "mean_basin_volumes_Å3": {"Cr": 10.4, "Co": 11.4, "As": 19.3}}, "structure": {"cell": {"a": 3.671, "b": 5.265, "c": 6.255}, "sites": [["Cr", "2a", 0, 0.2457, 0], ["Co", "2a", 0, 0.7474, 0.0396], ["As", "2a", 0, 0.0372, 0.3587], ["As", "2a", 0, 0.5092, 0.6788]], "relaxed_in": "r²SCAN", "starting_structure": "a calculated one from the Open Quantum Materials Database"}, "ground_state": {"method": "r²SCAN", "program": "our DFT code", "energy_above_hull_meV_per_atom": 48, "magnetic_order": "ferromagnetic"}, "run_times": {"this_property": ["Our DFT code, r²SCAN single point with Bader charges (8 atoms, 700 k-points, spin-polarised): 57 s on 16 vCPUs (AMD EPYC)."]}}